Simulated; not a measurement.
{"formula": "Ba2LaRuO6", "space_group": "R-3", "property": "lattice thermal conductivity", "of": {"temperature_K": 300}, "method": {"name": "the phonons' Boltzmann equation with three-phonon, four-phonon and isotope scattering but none by spins, and wave-like tunnelling between branches, on forces from r²SCAN", "program": "The DFT code, phono3py 4.13 and FourPhonon 1.3, with our own scripts for the force constants and the isotopes' scattering", "known_error": "In our test of r²SCAN near 300 K on 7 crystals with such strongly damped phonons, it was typically a factor of 1.4 from the measured value, and mostly too low. None of those was a metal or a magnet, or held hydrogen. Our tests used an earlier version of our scripts."}, "notes": ["The conductivity is a mean over directions, for the perfect lattice as it is at 0 K, whether or not that survives to this temperature.", "The force constants were fitted to the forces in 70 randomly displaced supercells, with Born charges found by perturbation theory with PBEsol+U, on the crystal as relaxed in that, with a U of 3.5 eV on Ru.", "The strongest bonds set the cubic forces' share, which says little of a loosely held atom.", "The carriers' medians are weighted by the heat that each mode carries, and that of the free path needn't be the product of the other two. These medians follow whichever modes still carry the heat, so more scattering can raise them.", "Branches are counted from the lowest at each wavevector.", "The phonons' mesh has 1,215 wavevectors, and a listed mode's share of the heat is that of all its equivalent wavevectors together. The modes nearest Γ also stand for the longer waves that the mesh misses, so their shares, and those of the lowest frequencies, depend on the mesh. The four-phonon rates are sampled at random, so the lifetime and share of a mode that is scattered mostly that way can be far off.", "Tunnelling between branches is in the conductivity, and is left out of the shares of the heat and of the medians.", "The grains' walls are taken to scatter every phonon.", "The heat capacity and the diffusivity too are the vibrations' alone.", "Wavevectors q are in the reciprocal axes of the conventional cell.", "The remaining notes are on the crystal's structure and ground state.", "A measured crystal that otherwise matches it is reported with a distortion to a lower symmetry, which the calculated one lacks.", "r²SCAN can choose the wrong magnetic order, or give one to a crystal that really has none."], "caution": "Some of these results are doubtful; see the notes after them.", "values": {"conductivity_W_per_m_K": 1.4, "conductivity_by_axis_W_per_m_K": {"a": 1.4, "b": 1.4, "c": 1.4}, "isotopically_pure_conductivity_W_per_m_K": 1.4, "conductivity_in_100_nm_grains_W_per_m_K": 1.4, "frequency_below_which_heat_is_carried_in_100_nm_grains_cm-1": {"50%": 118, "90%": 343}, "percent_of_heat_by_the_lowest_three_branches_in_100_nm_grains": 35, "lattice_thermal_diffusivity_mm2_per_s": 0.64, "isochoric_heat_capacity_MJ_per_m3_K": 2.22, "heat_carriers": {"median_free_path_nm": 1.9, "median_speed_km_per_s": 1.9, "median_lifetime_ps": 1.1, "percent_of_heat_capacity_that_carries_half_the_heat": 9.2}, "frequency_below_which_heat_is_carried_cm-1": {"50%": 114, "90%": 341}, "percent_of_heat_by_frequency_cm-1": {"0 to 50": 25, "50 to 100": 21, "100 to 150": 24, "150 to 200": 12, "200 to 250": 4, "250 to 300": 1, "300 to 350": 4, "350 to 400": 5, "over 400": 3}, "percent_of_heat_by_branch": {"1": 13, "2": 17, "3": 8, "4": 3, "5": 2, "6": 2, "7 to 30": 55}, "modes_that_carry_the_most_heat": [{"branch": 2, "at": "q = (1/9, 0, 0)", "equivalent_wavevectors": 6, "frequency_cm-1": 20, "speed_km_per_s": 3.0, "lifetime_ps": 13, "percent_of_heat": 2.8}, {"branch": 3, "at": "q = (0, 0, 1/5)", "equivalent_wavevectors": 2, "frequency_cm-1": 24, "speed_km_per_s": 5.1, "lifetime_ps": 10.0, "percent_of_heat": 1.4}, {"branch": 3, "at": "q = (1/9, 0, 1/5)", "equivalent_wavevectors": 6, "frequency_cm-1": 42, "speed_km_per_s": 4.7, "lifetime_ps": 2.7, "percent_of_heat": 1.2}, {"branch": 3, "at": "q = (1/9, 0, 0)", "equivalent_wavevectors": 6, "frequency_cm-1": 35, "speed_km_per_s": 4.3, "lifetime_ps": 2.1, "percent_of_heat": 1.0}, {"branch": 2, "at": "q = (1/9, 0, 1/5)", "equivalent_wavevectors": 6, "frequency_cm-1": 23, "speed_km_per_s": 2.9, "lifetime_ps": 4.5, "percent_of_heat": 0.8}, {"branch": 2, "at": "q = (0, 1/9, 2/5)", "equivalent_wavevectors": 6, "frequency_cm-1": 29, "speed_km_per_s": 2.6, "lifetime_ps": 6.6, "percent_of_heat": 0.7}, {"branch": 1, "at": "q = (1/9, 0, 0)", "equivalent_wavevectors": 6, "frequency_cm-1": 14, "speed_km_per_s": 2.6, "lifetime_ps": 3.9, "percent_of_heat": 0.7}, {"branch": 1, "at": "q = (0, 1/9, 1/5)", "equivalent_wavevectors": 6, "frequency_cm-1": 18, "speed_km_per_s": 2.4, "lifetime_ps": 5.7, "percent_of_heat": 0.7}], "heat_capacity_weighted_anharmonic_linewidth_percent_of_frequency": 4.2, "cubic_forces_at_classical_thermal_displacements_percent_of_harmonic": 15, "four_phonon_percent_of_heat_carrying_phonons_scattering": 24, "tunnelling_percent_of_conductivity": 24}, "structure": {"cell": {"a": 6.085, "c": 14.678}, "sites": [["Ba", "6c", 0, 0, 0.2519], ["La", "3a", 0, 0, 0], ["Ru", "3b", 0, 0, 0.5], ["O", "18f", 0.0334, 0.4721, 0.2434]], "relaxed_in": "r²SCAN", "starting_structure": "a calculated one from the Materials Project"}, "ground_state": {"method": "r²SCAN", "program": "dft", "energy_above_hull_meV_per_atom": 0, "magnetic_order": "antiferromagnetic"}, "notes_on_the_results": {"notes": ["The Born charges and ε∞ were averaged over the lattice's symmetry, which moved the charges by up to 4% of the largest one.", "The isotopes' scattering is by Tamura's formula, with each atom's density of modes from our own sum over 33,333 wavevectors, in place of phono3py's widths.", "The forces are those of the antiferromagnetic state that was calculated, at 0 K. Its spins then have less symmetry than the crystal, so the fit averages the force constants over their domains, and misses the harmonic forces by 1.8%. Heat that the spins carry is left out, and so is their scattering of phonons. That scattering would lower the lattice's part, above all where the spins are disordered. In our test at 300 K, MnF₂, MnO and MnTe, and NiO and Fe₂O₃ with a U, came out at 0.7 to 1.4 times their measured conductivities, but Cr₂O₃ at 3.4 times.", "The conductivity would be 28% higher without four-phonon scattering, and 1% lower in the relaxation-time approximation.", "Our own correction for the longest sound waves, which phono3py's mesh samples poorly, gives 3% of the conductivity.", "Tunnelling isn't calculated again for the mean values without four-phonon scattering, with one isotope of each element and in grains, but is held at 0.35 W/(m K).", "By the fitted force constants, the lowest optical mode at Γ is 48 cm⁻¹, with 91% of its kinetic energy on O; and the lowest mode of the waves that double the cell, at q = (1/2, 0, 1/2), is 49 cm⁻¹, moving the atoms mostly perpendicular to c, with 63% of its kinetic energy on Ba, 20% on O and 18% on La.", "At 300 K its phonons are strongly damped. Heat then also shifts their frequencies, which is left out, and can change the value by a third or more.", "A separate calculation of its harmonic spectrum, by frozen waves, found no imaginary mode at its own wavevectors.", "The remaining notes are on the crystal's structure and ground state.", "Without a U, the gap in r²SCAN of a compound with moments on an open d shell can be several times too narrow.", "The ground state leaves out spin–orbit coupling, which is strong on Ru, and can change or remove the moments, and with them the order and any gap."]}, "run_times": {"this_property": ["Drawing of randomly displaced supercells: 3 s on 4 vCPUs (AMD EPYC).", "r²SCAN single point, 74 runs (spin-polarised): from 18 s (60 atoms, 6 k-points) to 1.7 min (100 atoms, 12 k-points) on 16 vCPUs (AMD EPYC), summing to 55 min.", "PBEsol+U single point (20 atoms, 36 k-points, spin-polarised): 23 s on 4 vCPUs (AMD EPYC).", "PBEsol+U relaxation, 3 runs (20 atoms, spin-polarised): from 12 s (36 k-points, 2 steps) to 26 s (120 k-points, 2 steps) on 16 vCPUs (AMD EPYC), summing to 60 s.", "PBEsol+U single point with band energies, 3 runs (20 atoms, 120 k-points, spin-polarised): from 21 s (bands at 15 k-points) to 34 s (bands at 131 k-points) on 16 vCPUs (AMD EPYC), summing to 78 s.", "PBEsol+U DFPT permittivity and Born charges with their ground state (20 atoms, 72 k-points, 288-point k-mesh for the field's response in a reduced basis, spin-polarised): 6.5 min on 32 vCPUs (AMD EPYC).", "phono3py and FourPhonon, phonon Boltzmann transport with three-phonon scattering and randomly sampled four-phonon processes, after a fit of force constants to given forces (10 atoms, 1,215 three-phonon q-points): 6.1 min on 16 vCPUs (AMD EPYC).", "Together these used 20 vCPU-hours."]}}